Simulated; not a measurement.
{"formula": "HoB2", "space_group": "P6/mmm", "property": "relaxed structure and ground state", "method": {"name": "B3LYP", "program": "our DFT code", "in_general": "The crystal is relaxed with density functional theory in our DFT code, a plane-wave PAW code, using B3LYP, a hybrid functional that was fitted to molecules, with a fifth of exact exchange, with spin. DFT starts from a learned potential's guess (PET-MAD or PET-OMat) where that lies near the starting structure, and from the starting structure too where the guess goes far. A few collinear magnetic orders are tried wherever a moment survives, and the relaxation keeps the starting symmetry unless such an order lowers it. All this is at 0 K, for perfectly ordered crystals, without zero-point energy, spin–orbit coupling, a Hubbard U or long-range dispersion forces. Here r²SCAN relaxes each crystal first and searches its magnetic orders. B3LYP then relaxes it again on a coarser k-mesh, and its energy is corrected to the usual mesh by the change that r²SCAN shows between the two. In HSE06, where we tested it, that leaves an error of about 2 meV per atom in an insulator, and up to 20 in a metal. Where both functionals give a crystal no moments and a gap of over 0.15 eV, and r²SCAN shows that the coarser mesh displaces its structure, that is corrected in the same way.", "caveats": ["Holding 4f in the core can leave false steps in formation energy against La and Lu, which keep it in the valence. We haven't measured them in B3LYP. A frozen 4f shell overstates the lanthanides' contraction. In our r²SCAN tests against measured cells, insulators' volumes were typically 2% too large with Pr or Nd and 1 to 2% too small with Dy to Tm, against 0.5% too large with Y, La or Lu.", "Our PAW files hold the 4f electrons of Ho in the core, as those of a trivalent ion, so its 4f moments and levels are left out unless a method treats that shell by name."]}, "notes": ["Ho is calculated as trivalent, with its 4f electrons held in the core, so their moment and levels are left out. Its PAW file is pslibrary's, regenerated by Quantum ESPRESSO 7.5's atomic code with an added f projector that was set by agreement with VASP.", "Holding 4f in the core can leave false steps in formation energy against La and Lu, which keep it in the valence. We haven't measured them in B3LYP. A frozen 4f shell overstates the lanthanides' contraction. In our r²SCAN tests against measured cells, insulators' volumes were typically 2% too large with Pr or Nd and 1 to 2% too small with Dy to Tm, against 0.5% too large with Y, La or Lu.", "B3LYP began from r²SCAN's result, and ran on a coarser k-mesh. Its energy is corrected to the usual mesh by the change that r²SCAN shows between the two, which in a metal leaves it uncertain by 5 to 20 meV per atom."], "structure": {"cell": {"a": 3.29, "c": 3.861}, "sites": [["Ho", "1a", 0, 0, 0], ["B", "2d", "1/3", "2/3", 0.5]], "relaxed_in": "B3LYP", "starting_structure": "a measured one from the Crystallography Open Database", "before_relaxation": {"space_group": "P6/mmm", "cell": {"a": 3.281, "c": 3.813}, "sites": [["Ho", "1a", 0, 0, 0], ["B", "2d", "1/3", "2/3", 0.5]]}}, "values": {"volume_Å3_per_atom": 12.06, "density_g_per_cm3": 8.56, "formation_energy_eV_per_atom": -0.592, "band_gap_eV": 0.0, "magnetic_order_without_4f_moments": "none"}, "measured": ["Measured at an unlisted temperature: a = 3.281 Å and c = 3.813 Å (Institute of Physics, Conference Series 37, 255, 1978; COD 1510717). The relaxed volume is 1.8% larger."], "notes_on_the_results": {"notes": ["Relaxed HoB₂: space group P6/mmm, 3 atoms in the primitive cell, 12.06 Å³ per atom, 8.56 g/cm³", "Neighbours: Ho has 12 B at 2.71 Å and 6 Ho at 3.29 Å. B has 3 B at 1.90 Å and 6 Ho at 2.71 Å.", "Formation energy: −0.592 eV per atom, from hcp Ho (space group P6_3/mmc, with weak antiferromagnetic 5d moments in B3LYP) and α-rhombohedral B (space group R-3m).", "Magnetism: no moments. Ho's 4f moment is left out, since its 4f electrons are held in the core. No lower state with moments came from a search in r²SCAN.", "r²SCAN had relaxed the crystal to 11.88 Å³ per atom.", "Band gap (B3LYP): none, so it is a metal."]}, "run_times": {"this_calculation": ["Our DFT code, r²SCAN single point, 6 runs (3 atoms): from 3 s (294 k-points, spin-polarised) to 4 s (6,800 k-points) on 4 vCPUs (AMD EPYC), summing to 19 s.", "Our DFT code, r²SCAN relaxation, 2 runs (3 atoms): 4 s (1,440 k-points, 6 steps) and 9 s (6,800 k-points, 7 steps) on 4 vCPUs (AMD EPYC).", "Our DFT code, B3LYP relaxation (3 atoms, 800 k-points, 6 steps): 86 s on 16 vCPUs (AMD EPYC).", "Together these used 25 vCPU-minutes."]}}